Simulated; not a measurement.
{"formula": "RbPmMgBr6", "space_group": "P-31c", "property": "orbital make-up of the electronic states", "method": {"name": "r²SCAN+rVV10, with Löwdin's projections of the states", "program": "our DFT code", "known_error": "In our tests on 61 crystals, our DFT code and VASP agreed within 0.05 eV on a centre and 1 point on a share nine times in ten, but another choice of orbitals often changes a share by 10 to 60% of itself, and typically moves a centre by 0.1 eV, or by 0.3 for an early metal's d and 0.7 for a metal's p."}, "notes": ["Our DFT code projects the states on free atoms' orbitals, made orthogonal by Löwdin's method, and our own script averages over energy, so counts and shares are approximate.", "A shell's centre is the mean energy of the middle 80% of its filled states, over all its element's atoms, and its marks are the means around their 10% and 90% points. Its count includes its share of the bonds, so a formally empty shell has one too.", "Energies are from the valence-band top, and states are counted down to −17 eV. A shell may have gaps between its marks, so its centre is a mean and needn't be a level. Weight in a distant band can pull a mark far out, and the centre too.", "The shares of the highest filled and the lowest empty state are means over any states that are degenerate with them. Those within 0.3 eV can differ, since a flatter band nearby can outweigh that state.", "The rest of the states lies in shells that aren't named, such as most elements' outer s, or in no orbital, as between the atoms. Most metals' empty p shells aren't projected on, so their neighbours' counts and shares take in part of that weight.", "The d shell of Pm is wide enough to take in part of the neighbours' states, so its weight in the filled states can be too high.", "These states are calculated without spin–orbit coupling, which would split Br 4p and Rb 4p.", "The remaining notes are on the crystal's structure and ground state.", "Pm is calculated as trivalent, with its 4f electrons held in the core, so their moment and levels are left out. Its PAW file is pslibrary's, regenerated with an added f projector that was set by agreement with VASP.", "The gap in r²SCAN+rVV10 is usually too narrow, but the 4f levels that are left out, above all Pr's and Tb's, can really lie inside a wide gap, and make the real one narrower still."], "values": {"filled_shells": {"Rb 4p": {"electrons_per_atom": 6.0, "centre_eV": -8.71, "lower_mark_eV": -8.7, "upper_mark_eV": -8.7}, "Pm 5d": {"electrons_per_atom": 1.7, "centre_eV": null, "lower_mark_eV": null, "upper_mark_eV": -0.6}, "Br 4p": {"electrons_per_atom": 5.6, "centre_eV": -0.97, "lower_mark_eV": -2.1, "upper_mark_eV": -0.2}}, "shares_within_0.3_eV_of_the_valence_band_top_percent": {"Br 4p": 98, "Pm 5d": 1, "the rest": 1}, "shares_within_0.3_eV_of_the_conduction_band_bottom_percent": {"Pm 5d": 80, "Br 4p": 8, "the rest": 13}, "shares_of_the_highest_filled_state_percent": {"Br 4p": 99, "the rest": 1}, "shares_of_the_lowest_empty_state_percent": {"Pm 5d": 75, "Br 4p": 4, "the rest": 21}}, "structure": {"cell": {"a": 7.215, "c": 14.401}, "sites": [["Rb", "2b", 0, 0, 0], ["Pm", "2c", "1/3", "2/3", 0.25], ["Mg", "2d", "2/3", "1/3", 0.25], ["Br", "12i", 0.0196, 0.3845, 0.639]], "relaxed_in": "r²SCAN+rVV10", "starting_structure": "a calculated one from the Alexandria database"}, "ground_state": {"method": "r²SCAN+rVV10", "program": "our DFT code", "energy_above_hull_meV_per_atom": 53, "magnetic_order_without_4f_moments": "none"}, "notes_on_the_results": {"notes": ["Part of Pm 5d lies far down, among the s bands, which pull its lower mark down to −12.1 eV, and can pull its centre too, which comes out at −2.46 eV, so neither is given as a value.", "The highest energy at which Rb 4p holds most of the states is −8.69 eV, and the next band begins 5.75 eV above that."]}, "run_times": {"this_property": ["Our DFT code, r²SCAN+rVV10 single point with density of states (18 atoms, 48 k-points, 324-point k-mesh for the density of states): 36 s on 16 vCPUs (Intel Xeon)."]}}